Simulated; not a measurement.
{"film": "amorphous In–Ga–Zn oxide (In:Ga:Zn = 2:1:2)", "defect": "two H in an oxygen vacancy", "method": "Plane-wave PAW DFT in VASP 6.6.1, with the potentials In_d, Ga_d_GW, Zn, O and H, at 450 eV, in a periodic amorphous cell of about 72 metal atoms, made self-consistent at the one k-point (¼, ¼, ¼). Each run begins with a rough one in PBEsol, which in a charged cell gives a BRMIX warning, as it starts from neutral atoms. Every run is a single point at a structure that r²SCAN relaxed in our DFT code, in a cell that a learned potential had quenched. A defect's structure is a minimum from a search about one site. It needn't be the lowest there, nor its charge the stable one. The cell has one defect for about 100 O, and a uniform background cancels any charge. Its O are matched to the perfect film's by the least movement, which also names any vacant site, and a distance from the defect is from the nearest of that site and its H. r²SCAN and LAK are meta-GGAs, and HSE06 is a screened hybrid. A shift is a core electron's binding energy, as XPS sees it, less its element's mean in the perfect cell. An initial-state shift has no hole, and is that of the depth of r²SCAN's 1s level, for the metals too. A shift with the hole comes from the cost in total energy of taking an electron from one atom's O 1s, In 3d, Ga 2p or Zn 2p shell and out of the cell, while the valence electrons relax, without spin, and the atoms and the other core electrons are held. That cost less the 1s level's depth is set against its mean over eight O, or two atoms of that metal, drawn at random from the perfect cell, and the difference is added to the initial-state shift. A defect's cell is aligned with the perfect one on the levels of the half of the atoms that lie furthest from the defect. The atoms described are any hydroxyl's O, the nearest metal to any H on metal and, where electrons are trapped, the nearby metal or pair of metals whose spheres gain most s electrons in r²SCAN. Beside an H, those must also match the metals that hold the electrons in our DFT code. If that leaves no O or no metal, the most changed one is added, which is that within 4 Å whose 1s level the defect moves most, up or down. In, Ga and Zn count as bonded to O within 2.65, 2.35 and 2.5 Å, and to H within 2.45, 2.2 and 2.25, and H to O within 1.3.", "film's_making": "The film is modelled by 7 cubic, periodic and stoichiometric cells of 161 atoms, with no surface and no hydrogen of their own. A learned potential cooled each from a melt, at 10 K/ps from 1,900 to 700 K, at no pressure. 1 more of this film's cells was dropped for beginning to crystallise. r²SCAN relaxed the cells to zero pressure, though a cube keeps a shear stress of about 1 GPa, and aged them: it put a vacancy (neutral, and +2) or a proton at each O, or a hydride beside each metal atom, relaxed, undid that and relaxed again, and kept any form that was over 0.04 eV lower with no O–O or metal–metal bond. A wider search can still find lower ones. A sputtered or ALD film isn't made so, and its structure may differ.", "known_errors": "An initial-state shift can have the wrong sign beside a defect: in our first 450 or so defects, r²SCAN's hole added 0.4 to 1.0 eV at a hydroxyl, and took 0.3 to 1.0 eV from a metal with trapped electrons, 0.2 ± 0.1 from a hydride's metal and 0.1 ± 0.2 from an O beside a vacancy. Beside a charged defect that was alone, with no free carriers, the shifts would be roughly 0.2 eV higher for each positive charge and lower for each negative one, which can be 100% of them, and that isn't added. The few drawn atoms leave the zero of the shifts with a hole unsure by about 0.04 eV, or 8% of a shift of 0.5 eV. In five defects' cells, a cutoff of 600 eV or four k-points moved r²SCAN's shifts by at most 0.01 eV, or 2% of their mean size. Between gases, such shifts were within about 5% of those of PySCF with all electrons, though each metal had only two or three gases. No larger cell was tried, and no second code has repeated a film.", "lab_check": "Against hydroxyls' measured O 1s shifts in eight crystalline hydroxides and oxyhydroxides, r²SCAN's were 14% (0.16 eV) off on average, mostly too small, which passes our bar of 25%. LAK's and HSE06's were 12% off. In amorphous InGaZnO₄, ZnGa₂O₄ and ZnAl₂O₄, seven separations of O 1s from a metal's line, less the same in that metal's own oxide, were 92% (0.23 eV) off in r²SCAN, which misses that bar, though the sources themselves scatter by 0.1 to 0.3 eV. The shifts of metal–metal bonds in GaSe and InSe had the right sign and were 33% too small, but are too few for a test. No shift at a vacancy or a hydride was checked.", "series": "XPS shifts: pairs of H in oxygen vacancies in amorphous In–Ga–Zn oxide (In:Ga:Zn = 2:1:2)", "cell": {"name": "cell 4, site 117", "atoms_with_no_defect": "In28 Ga14 Zn28 O91", "side_Å": 12.72, "film's_density_g/cm³": 6.03}, "charge": "0", "hydrogen_is": "two H on metals", "metals_about_the_vacant_site_in_the_perfect_film": "In2Zn2", "atoms_within_4_Å_of_the_defect_or_described_below,_by_their_numbers_in_this_cell,_xyz_in_Å": "the vacant site: -0.72 -2.54 0.34; H 160: 0.00 0.00 0.00; H 161: -0.77 -2.54 0.00; In 0: 0.40 1.75 0.61; In 18: -0.36 -1.29 -1.41; In 26: 0.48 -3.96 -0.77; O 153: 1.38 -3.72 1.15; O 144: -0.50 -3.17 -2.49; Zn 49: 0.50 -2.58 2.63; O 90: -1.82 1.83 0.48; O 155: 1.85 -2.01 -1.10; O 114: 2.31 1.29 1.33; O 115: 0.45 -0.21 -2.96; Zn 42: -2.72 0.93 -0.94; O 100: 0.75 2.64 -1.36; Zn 47: -2.82 -3.42 2.41; O 87: -3.56 -3.03 -1.41; O 81: -2.28 -0.50 -2.18; O 111: -0.99 -3.36 3.42; O 109: -0.56 -5.86 -0.86; Zn 43: 0.20 1.75 -2.99; O 149: -3.24 -4.81 1.10; O 125: -0.46 2.21 2.65; O 79: 1.94 -1.36 2.57; O 154: -3.37 -1.61 2.43; Zn 56: -2.39 1.66 2.32; In 4: 2.98 -2.20 0.64; Zn 61: -2.32 -6.20 0.17", "atoms": [{"line": "O 1s of atom 144", "is": "the most changed O within 4 Å", "neighbours_(and_how_many_O_each_metal_has)": "In at 2.05 Å (6 O), In at 2.14 Å (5 O), In at 2.17 Å (4 O)", "from_the_defect_Å": 2.58, "in_the_perfect_film": "In at 2.14 Å (5 O), In at 2.15 Å (6 O), In at 2.18 Å (6 O), Ga at 2.28 Å (5 O)", "moved_from_there_Å": 0.32, "initial-state_shift_in_r²SCAN_eV": -0.62, "of_which_the_change_from_the_perfect_film_eV": -0.69, "shift_with_the_hole_eV": {"r²SCAN": -0.78, "LAK": -0.78, "HSE06": -0.79}}, {"line": "In 3d of atom 0", "is": "the nearest metal to an H on metal", "neighbours": "O at 2.10, 2.19, 2.22, 2.27 and 2.28 Å; H at 1.89 Å; nearest metal In at 3.24 Å", "from_the_defect_Å": 1.89, "in_the_perfect_film": "O at 2.05, 2.10, 2.15, 2.27 and 2.27 Å; nearest metal Zn at 3.21 Å", "moved_from_there_Å": 0.04, "initial-state_shift_in_r²SCAN_eV": 0.1, "of_which_the_change_from_the_perfect_film_eV": -0.13, "shift_with_the_hole_eV": {"r²SCAN": -0.08, "LAK": -0.07, "HSE06": -0.12}}, {"line": "In 3d of atom 18", "is": "the nearest metal to an H on metal", "neighbours": "O at 2.06, 2.17, 2.22 and 2.34 Å; H at 1.93 and 1.94 Å; nearest metal In at 2.88 Å", "from_the_defect_Å": 1.93, "in_the_perfect_film": "O at 2.11, 2.11, 2.13, 2.14 and 2.38 Å; nearest metal In at 3.03 Å", "moved_from_there_Å": 0.88, "initial-state_shift_in_r²SCAN_eV": -0.09, "of_which_the_change_from_the_perfect_film_eV": -0.36, "shift_with_the_hole_eV": {"r²SCAN": -0.35, "LAK": -0.39, "HSE06": -0.41}}], "other_atoms_within_4_Å": {"columns": "the atom (and its neighbours), its distance from the defect in Å, its initial-state shift in r²SCAN, and the change in that from the perfect film, in eV", "rows": ["In 26 (5 O and 1 H, was 6 O) 2.05 -0.08 0.09", "O 153 (In3Zn) 2.54 0.14 0.04", "Zn 49 (3 O, was 4 O) 2.59 0.75 0.70", "O 90 (InGaZn2, was InZn2) 2.62 -0.19 -0.09", "O 155 (In3Zn) 2.89 -0.49 -0.07", "O 114 (In2Zn) 2.96 -0.32 -0.15", "O 115 (In2Zn) 3.00 -0.64 -0.09", "Zn 42 (4 O) 3.02 -0.23 0.23", "O 100 (In3Zn) 3.06 -0.01 -0.04", "Zn 47 (4 O) 3.07 0.12 0.26", "O 87 (Ga2Zn, was InGa2) 3.17 -0.54 -0.55", "O 81 (In2GaZn) 3.19 0.03 -0.21", "O 111 (In2Zn2) 3.20 0.35 0.29", "O 109 (In2GaZn) 3.44 0.60 0.24", "Zn 43 (4 O) 3.47 -0.60 -0.04", "O 149 (Zn3) 3.48 -0.12 -0.22", "O 125 (In3Zn) 3.48 0.30 0.06", "O 79 (InZn3) 3.50 0.10 0.28", "O 154 (InGaZn) 3.50 0.06 0.25", "Zn 56 (4 O) 3.72 0.60 0.13", "In 4 (6 O) 3.73 0.09 0.10", "Zn 61 (4 O, was 5 O) 3.98 0.24 -0.02"]}, "initial-state_shifts_in_r²SCAN_of_the_cell's_90_O": {"mean_change_from_the_perfect_film_of_the_15_within_4_Å_eV": -0.06, "greatest_eV": {"here": 0.88, "at_the_same_sites_in_the_perfect_film": 0.84}, "number_over_+0.8_eV": {"here": 2, "at_the_same_sites_in_the_perfect_film": 3}}, "mean_seconds_for_one_hole_on_16_vCPUs,_with_the_last_two_starting_from_r²SCAN's_orbitals": {"the start in PBEsol": 283, "r²SCAN": 464, "LAK": 551, "HSE06": 2725}, "run_times": ["r²SCAN ground state, with core levels and field gradients, in VASP, 2 runs (161 to 162 atoms): 494 to 863 s each on 16 vCPUs (Intel Xeon).", "single points with a core hole in r²SCAN, then LAK, then HSE06, in VASP, 3 runs (162 atoms): 3,655 to 4,423 s each on 16 vCPUs (AMD EPYC).", "LAK ground state, with core levels and field gradients, in VASP (162 atoms): 1,105 s on 16 vCPUs (AMD EPYC).", "HSE06 ground state, with core levels and field gradients, in VASP (162 atoms): 3,127 s on 16 vCPUs (AMD EPYC)."]}